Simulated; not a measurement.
{"formula": "NaClO4", "space_group": "Cmcm", "property": "spin–orbit splittings at the band edges", "method": {"name": "r²SCAN with spin–orbit coupling", "program": "dft", "known_error": "In our tests on 11 semiconductors with no atom heavier than tellurium, r²SCAN's split-off energies were typically 5% under the measured ones (in Carrier and Wei, arXiv:cond-mat/0403409), while its gaps are usually too narrow, and its spin splittings have had only one test against measurement (Sakano et al., arXiv:1205.3005)."}, "notes": ["The bands, and so the gap, were made self-consistent with spin–orbit coupling, with no atom moved.", "The crystal has an inversion, which with time reversal keeps every level twofold, so no band's spins are split.", "Coordinates of k are in the reciprocal axes of the conventional cell.", "The remaining notes are on the crystal's structure and ground state.", "The gap in r²SCAN is typically 20 to 30% too narrow, by our tests."], "structure": {"cell": {"a": 7.051, "b": 6.375, "c": 7.044}, "sites": [["Na", "4c", 0, 0.1571, 0.25], ["Cl", "4c", 0, 0.6605, 0.25], ["O", "8f", 0, 0.2057, 0.5842], ["O", "8g", 0.1664, 0.5274, 0.25]], "relaxed_in": "r²SCAN", "starting_structure": "a measured one from the Crystallography Open Database"}, "values": {"r²SCAN_gap_without_the_coupling_eV": 6.63, "r²SCAN_gap_with_the_coupling_eV": 6.63, "valence_top_at": "zone-boundary point k = (1, 0, 0)", "conduction_bottom_at": "Γ", "valence_spin_splitting_meV": 0, "valence_spin_splitting_coefficient_α_eV_Å": 0, "conduction_spin_splitting_meV": 0, "conduction_spin_splitting_coefficient_α_eV_Å": 0}, "ground_state": {"method": "r²SCAN", "program": "dft", "energy_above_hull_meV_per_atom": 66, "magnetic_order": "none"}, "notes_on_the_results": {"notes": ["Without the coupling, neither edge is a threefold level that lies clear of the other bands, so no split-off energy is given."]}, "run_times": {"this_property": ["r²SCAN+SOC single point with band energies (12 atoms, 72 k-points, with a search for the band edges over many further k-points): 13 s on 16 vCPUs (AMD EPYC)."]}}